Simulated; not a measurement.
{"formula": "K2Zr(OH)6", "space_group": "R-3", "property": "Bader charges", "method": {"name": "r²SCAN, with Bader's analysis of the density", "program": "our DFT code", "known_error": "In our tests on over 100 crystals, our DFT code's and VASP's mean charges of an element differed by 0.01 e in the median, and by about 0.3 e at most, in perchlorates, where our DFT code's match a calculation with all the electrons."}, "notes": ["A Bader charge is not an oxidation state: in a salt it's usually smaller, and in an alloy it also counts how the atoms share the space.", "Our own script averages the atoms' charges, and gives any maximum of the density on a bond between two like atoms of a non-metal or metalloid to those atoms.", "The remaining notes are on the crystal's structure and ground state.", "The gap in r²SCAN is typically 20 to 30% too narrow, by our tests."], "structure": {"cell": {"a": 6.626, "c": 12.612}, "sites": [["K", "6c", 0, 0, 0.289], ["Zr", "3a", 0, 0, 0], ["O", "18f", 0.0365, 0.4705, 0.762], ["H", "18f", 0.0094, 0.4419, 0.1907]], "relaxed_in": "r²SCAN", "starting_structure": "a calculated one from the Open Quantum Materials Database"}, "values": {"mean_charges_e": {"K": 0.87, "Zr": 2.73, "O": -1.34, "H": 0.6}, "mean_basin_volumes_Å3": {"K": 19.1, "Zr": 10.1, "O": 16.8, "H": 1.8}}, "ground_state": {"method": "r²SCAN", "program": "our DFT code", "energy_above_hull_meV_per_atom": 5, "magnetic_order": "none"}, "run_times": {"this_property": ["Our DFT code, r²SCAN single point with Bader charges (15 atoms, 7×7×7 k-mesh): 18 s on 4 vCPUs (Intel Xeon)."]}}